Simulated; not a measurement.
{"formula": "Na2CeSb2S6", "space_group": "C2/m", "property": "point defect", "of": {"defect": "Sn on Sb's site"}, "method": {"name": "r²SCAN+rVV10 supercell at one k-point, searched from several starting structures in PBEsol, corrected for its size, and set against HSE06's band edges", "program": "VASP 6.6.1, with our DFT code for the band edges and the permittivity, and pydefect 0.10.1 for the correction"}, "notes": ["Charges from +1 to −1 were calculated, in a supercell of 55 atoms whose images lie 11.4 Å apart. There, at one mean-value k-point, away from Γ, VASP relaxed nine defect structures with PBEsol, and then, with r²SCAN+rVV10, the best at each charge that the defect held. A relaxation stops, often at its first step in the second functional, once it is predicted to gain under 4 meV more in the first or 8 meV in the second, and that gain is counted. One that runs out of steps may have up to 50 meV left. The size correction (after Kumagai and Oba) uses a static permittivity of 8 to 81 by axis.", "Only the nearest neighbours are listed, so longer bonds may be left out.", "The remaining notes are on the crystal's structure and ground state.", "r²SCAN leaves the 4f electron of trivalent Ce at the Fermi level, which can make an insulator a metal. A partly filled 4f shell has several states in r²SCAN, and a calculation can end in one that is up to 0.1 eV per atom above the lowest.", "Without spin–orbit coupling, a narrow gap in r²SCAN+rVV10 of a compound of Sb, Te, Hg or Tl can be too wide as well as too narrow."], "caution": "Some of these results are doubtful; see the notes after them.", "structure": {"cell": {"a": 6.912, "b": 11.99, "c": 6.978, "beta": 109.97}, "sites": [["Na", "4g", 0, 0.1684, 0], ["Ce", "2c", 0, 0, 0.5], ["Sb", "4h", 0, 0.3308, 0.5], ["S", "4i", 0.2452, 0, 0.2719], ["S", "8j", 0.2408, 0.17, 0.7259]], "relaxed_in": "r²SCAN+rVV10", "starting_structure": "a calculated one from the Alexandria database"}, "values": {"stable_charges": null, "transition_levels": null, "formation_energy_with_fermi_level_at_valence_band_top_eV": null, "formation_energy_with_fermi_level_in_mid_gap_eV": null}, "ground_state": {"method": "r²SCAN+rVV10", "program": "our DFT code", "energy_above_hull_meV_per_atom": 65, "magnetic_order": "none"}, "notes_on_the_results": {"notes": ["The band edges are HSE06's, by our DFT code, 1.5 eV apart. Aligned by the mean electrostatic potential, HSE06's valence-band top lies 0.17 eV below r²SCAN+rVV10's, and its conduction-band bottom 0.67 eV above r²SCAN+rVV10's, whose gap is 0.63 eV with the supercell's settings. These values leave out spin–orbit coupling, which narrows the ground state's gap by 0.10 eV. Unless it is said below, a deep level stays put while those edges move, so its depth changes by that edge's shift.", "The defect's levels aren't settled, since at a charge of 0 a run didn't finish or didn't settle.", "The study goes on without counting those runs of the defect, so none of the numbers below is settled. As the Fermi level rises through the gap, the defect's charge goes from +1 to −1. (+1/−1) lies 0.77 eV above the valence-band top and 0.70 eV below the conduction-band bottom. It takes more than one electron at once (negative U), and there the charge 0 lies 0.20 eV higher with its electron self-trapped (and its self-interaction taken out). A missing state could only deepen the acceptor level.", "At a charge of −1, it has 6 S at 2.78 to 2.87 Å, where Sb had 6 S at 2.68 to 2.80 Å. At a charge of +1, it has 6 S at 2.57 to 2.65 Å, where Sb had 6 S at 2.68 to 2.80 Å.", "Formation energy, not settled: 0.42 eV with the Fermi level in mid-gap (−0.31 eV at the valence-band top and −0.24 eV at the conduction-band bottom), under the conditions of growth that favour the defect most, with chemical potentials, counted from the elements at 0 K, of −1.42 eV for Sn and −0.77 eV for Sb, in equilibrium with solid NaSbS₂ from the Materials Project, solid Ce₃S₅ (structure by analogy), solid SnS₂ from the Materials Project, solid Na₂SnS₃ (structure by analogy) and solid CeS₂ from the Materials Project. Where the energy is below zero, the defect would form until it had moved the Fermi level. These energies put the crystal 66 meV per atom above its competing phases of other formulas, so it is taken as level with them, which narrows the chemical potentials' range or fixes them.", "At a charge of 0 at least one starting structure didn't settle, or rearranged the whole cell, and is left out. Much of the conduction-band bottom lies on Ce, whose 4f levels r²SCAN+rVV10 misplaces, so the defect's levels are less sure than usual. Not every starting structure settled in the search for a distortion that traps an electron at a charge of +1, so a lower state at a charge of 0 may have been missed.", "These further numbers aren't settled. The distortion that traps the electron costs 0.27 eV, so that its light would peak at 0.70 eV.", "The remaining notes are on the crystal's structure and ground state.", "Its Ce comes out tetravalent, with no moment, which is doubtful in a compound without N, O, F or Cl: in our tests Ce was trivalent in all 30 such compounds that had a gap and a measured structure, though most of their formulas ask for that. So the real crystal, if it exists, may have moments on Ce, and then a narrower gap or none, whatever the method's usual error."], "on_the_method": {"known_error": "Twenty donors' levels were 0.15 eV from measured ones on average, but the seven deeper than 0.1 eV were 0.4 off and the worst 1.4; formation energies were 0.5 eV off for Schottky and Frenkel pairs, nearly all in halides, and a like calculation of neutral oxygen vacancies was 0.8 eV off."}}, "run_times": {"this_property": ["Our DFT code, r²SCAN single point, 2 runs (11 atoms): 11 s (36 k-points) and 69 s (160 k-points) on 4 vCPUs (Intel Xeon).", "Our DFT code, r²SCAN single point with band energies (11 atoms, 100 k-points, bands at 150 k-points): 18 s on 16 vCPUs (Intel Xeon).", "Our DFT code, r²SCAN single point with band energies, 2 runs (11 atoms): 17 s (80 k-points, bands at 4 k-points) and 19 s (100 k-points, bands at 20 k-points) on 4 vCPUs (Intel Xeon).", "Our DFT code, HSE06 single point (11 atoms, 4×4×4 k-mesh): 2.4 min on 16 vCPUs (Intel Xeon).", "Our DFT code, r²SCAN DFPT Γ-point phonons, permittivity and Born charges with their ground state (11 atoms, 160 k-points, 640-point k-mesh for the field's response in a reduced basis, 1,920-point k-mesh for the sum of the electric susceptibility): 36 min on 16 vCPUs (Intel Xeon).", "pydefect, finite-size charge corrections, 16 runs: 2 to 3 s each on 4 vCPUs, summing to 43 s.", "Its runs, timed or not, include those on the perfect crystal, and any on an element, but not those behind its hull of competing phases."]}}